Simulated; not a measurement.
{"pair": "Br–Br", "atomic_numbers": [35, 35], "series": ["Short-range repulsion between Br and another atom", "Short-range repulsion between two atoms of one element"], "about": "The energy of two neutral atoms as they're pushed together, over that of the separate atoms in the same method. It sets how an ion scatters and slows in plasma etching, sputtering and implantation. Each value is that of the lowest electronic state found with the nuclei at rest. A real collision can be too fast to stay in that state, and can eject electrons, and in a solid the neighbours change the last few eV.", "method": "All-electron calculations in PySCF, spin-unrestricted, with scalar relativity (spin-free X2C), Gaussian nuclei, density fitting and no spin–orbit coupling. The basis is Dyall's uncontracted all-electron triple-zeta one, to which we added even-tempered diffuse functions, and d and f functions in its gaps. It has no counterpoise correction. Of the functionals, r²SCAN is the main one, and only ωB97M-V has a term for dispersion.", "search": "At each distance r²SCAN searched the spins and the numbers of filled σ, π, δ and φ orbitals, in the like double-zeta basis, with real orbitals and the symmetry C2v. It moved one electron at a time, tried the neighbouring distances' configurations and orbitals, and tried opposite spins on the two atoms. The other methods ranked up to twelve of its configurations within 2 eV of its lowest, in that basis. Its own lowest few and each of theirs were then run in the triple-zeta basis, where each method gives its lowest. They all start from r²SCAN's orbitals, so they can miss a state that it puts higher or lacks, as where Hartree–Fock would part the two spins further, or slide into another of the same symmetry. No solution's stability was tested, so one may be a saddle point, and too high. For each free atom, up to eight within 2 eV were run in every method. A d-block atom was also run from every high-spin filling of its s and d orbitals, and of their hybrids. Under about 100 eV, Hartree–Fock then made a like search of its own for the pair, and gives the lower of its two results. MP2 and CCSD(T) weren't run on that search's states.", "correlated_methods": "CCSD(T) is unrestricted MP2 in the triple-zeta basis, plus the difference between CCSD(T) and MP2 in the double-zeta one, without its highest empty orbitals. For the pair it's the lowest over the configurations that are lowest in r²SCAN, ωB97M-V or MP2. A run with an amplitude over 0.6 has broken down, and isn't counted, for the pair or for an atom. CCSD(T) also needs the same Hartree–Fock determinant in both bases. So under 100 eV it isn't given where a jump in the difference between their MP2 correlation energies suggests otherwise, as at about 0.2% of points. MP2 and CCSD(T) correlate the outer 34 of the 70 electrons, and are given only at distances where a gap still lies between those and the rest. In MP2 tests of four heavy pairs that freeze shallow shells, that raised the repulsion by up to 4% at 20 to 110 eV, and by up to 16% at a few eV.", "formulas": "ZBL, Kr–C and Molière aren't calculations of this pair. They're the general screened Coulomb formulas that simulators of sputtering and implantation use, with the last two on Firsov's screening length, as in SDTrimSP's manual (Mutzke et al., report IPP 2019-02).", "numerical_checks": "A sample of 89 pairs was searched again, about twice as widely. Atoms with open d shells are the hardest to search, and there is one such atom in 39 of those pairs, and two in 14. Of the sample's 1845 distances, the second search was over 0.05 eV lower at 5 (at worst by 0.08 eV, for Mg–La at 2.2 Å, or 4% of its energy of 2.11 eV), and the first at 4 (at worst by 0.12 eV, for Br–Zr at 2 Å, or 7.1% of its energy of -1.67 eV). At 24 test geometries of 12 pairs, a much finer grid, exact integrals on the same density, and dropping fewer nearly dependent functions each moved r²SCAN's repulsion by at most 0.004 eV, and at most 0.7%.", "lab_check": "This sort of pair hasn't been checked against measurements, which we have only for pairs of noble gases. Pairs of noble gases missed our check against 26 curves of 14 pairs, which were fitted to the scattering of fast beams between 1954 and 1974, and mostly come from one review (Leonas, Sov. Phys. Usp. 15, 266 (1973)). At the middles of those curves, from 0.4 to 78 eV, r²SCAN's closest approach is off by a mean 5.4% (the mark was 5%, the signed mean is +3.7% and the worst 13%), CCSD(T)'s by 5.4% and the ZBL formula's by 9.7%. In its changes between pairs, of a mean 0.61 Å, r²SCAN is off by 21% (the mark was a third), with the right sign in 219 of the 222 over 0.1 Å.", "free_atoms_in_r²SCAN": {"Br": {"spin": 1, "highest_filled_level_eV": -7.75}}, "energies_eV": [{"distance_Å": 0.3, "r²SCAN": 7900.9, "LDA": 7881.7, "PBE0": 7896.0, "ωB97M-V": 7901.6, "Hartree–Fock": 7908.1, "ZBL": 7991.2, "Kr–C": 7841.6, "Molière": 8188.1}, {"distance_Å": 0.35, "r²SCAN": 5321.2, "LDA": 5305.6, "PBE0": 5318.5, "ωB97M-V": 5323.0, "Hartree–Fock": 5330.9, "ZBL": 5387.7, "Kr–C": 5302.8, "Molière": 5772.9}, {"distance_Å": 0.4, "r²SCAN": 3713.8, "LDA": 3699.5, "PBE0": 3711.9, "ωB97M-V": 3715.8, "Hartree–Fock": 3726.1, "ZBL": 3757.5, "Kr–C": 3699.9, "Molière": 4200.9}, {"distance_Å": 0.45, "r²SCAN": 2646.0, "LDA": 2634.1, "PBE0": 2643.7, "ωB97M-V": 2647.4, "Hartree–Fock": 2653.5, "ZBL": 2692.7, "Kr–C": 2647.3, "Molière": 3127.1}, {"distance_Å": 0.5, "r²SCAN": 1948.7, "LDA": 1938.8, "PBE0": 1946.9, "ωB97M-V": 1950.0, "Hartree–Fock": 1955.2, "ZBL": 1972.9, "Kr–C": 1934.1, "Molière": 2367.1}, {"distance_Å": 0.6, "r²SCAN": 1097.7, "LDA": 1090.7, "PBE0": 1096.9, "ωB97M-V": 1099.3, "Hartree–Fock": 1103.1, "MP2": 1098.5, "CCSD(T)": 1099.5, "ZBL": 1115.7, "Kr–C": 1085.7, "Molière": 1405.1}, {"distance_Å": 0.7, "r²SCAN": 615.0, "LDA": 609.8, "PBE0": 614.6, "ωB97M-V": 616.0, "Hartree–Fock": 619.1, "MP2": 614.0, "CCSD(T)": 614.9, "ZBL": 664.9, "Kr–C": 642.1, "Molière": 861.6}, {"distance_Å": 0.8, "r²SCAN": 368.9, "LDA": 364.9, "PBE0": 368.9, "ωB97M-V": 370.0, "Hartree–Fock": 372.8, "MP2": 368.0, "CCSD(T)": 368.9, "ZBL": 411.9, "Kr–C": 394.9, "Molière": 540.1}, {"distance_Å": 0.9, "r²SCAN": 234.4, "LDA": 231.0, "PBE0": 234.4, "ωB97M-V": 235.3, "Hartree–Fock": 238.3, "MP2": 233.6, "CCSD(T)": 234.6, "ZBL": 263.0, "Kr–C": 250.0, "Molière": 344.2}, {"distance_Å": 1.0, "r²SCAN": 153.8, "LDA": 150.8, "PBE0": 153.9, "ωB97M-V": 154.7, "Hartree–Fock": 157.7, "MP2": 153.2, "CCSD(T)": 154.2, "ZBL": 172.1, "Kr–C": 161.9, "Molière": 222.1}, {"distance_Å": 1.1, "r²SCAN": 101.9, "LDA": 99.25, "PBE0": 101.9, "ωB97M-V": 102.6, "Hartree–Fock": 105.5, "MP2": 101.3, "CCSD(T)": 102.2, "ZBL": 115.1, "Kr–C": 106.5, "Molière": 144.8}, {"distance_Å": 1.2, "r²SCAN": 67.04, "LDA": 64.71, "PBE0": 67.04, "ωB97M-V": 67.6, "Hartree–Fock": 70.3, "MP2": 66.47, "CCSD(T)": 67.35, "ZBL": 78.42, "Kr–C": 71.06, "Molière": 95.19}, {"distance_Å": 1.3, "r²SCAN": 43.38, "LDA": 41.36, "PBE0": 43.36, "ωB97M-V": 43.84, "Hartree–Fock": 46.25, "MP2": 42.88, "CCSD(T)": 43.66, "ZBL": 54.36, "Kr–C": 47.87, "Molière": 63.01}, {"distance_Å": 1.4, "r²SCAN": 27.38, "LDA": 25.65, "PBE0": 27.35, "ωB97M-V": 27.76, "Hartree–Fock": 29.9, "MP2": 26.95, "CCSD(T)": 27.63, "ZBL": 38.27, "Kr–C": 32.52, "Molière": 41.96}, {"distance_Å": 1.5, "r²SCAN": 16.65, "LDA": 15.14, "PBE0": 16.62, "ωB97M-V": 16.96, "Hartree–Fock": 18.88, "MP2": 16.29, "CCSD(T)": 16.88, "ZBL": 27.33, "Kr–C": 22.23, "Molière": 28.08}, {"distance_Å": 1.6, "r²SCAN": 9.519, "LDA": 8.186, "PBE0": 9.483, "ωB97M-V": 9.778, "Hartree–Fock": 11.53, "MP2": 9.216, "CCSD(T)": 9.744, "ZBL": 19.78, "Kr–C": 15.29, "Molière": 18.88}, {"distance_Å": 1.8, "r²SCAN": 1.796, "LDA": 0.695, "PBE0": 1.765, "ωB97M-V": 1.982, "Hartree–Fock": 3.524, "MP2": 1.604, "CCSD(T)": 2.009, "ZBL": 10.73, "Kr–C": 7.319, "Molière": 8.631}, {"distance_Å": 2.0, "r²SCAN": -1.273, "LDA": -2.245, "PBE0": -1.286, "ωB97M-V": -1.116, "Hartree–Fock": 0.341, "MP2": -1.361, "CCSD(T)": -1.061, "ZBL": 6.052, "Kr–C": 3.553, "Molière": 3.995}, {"distance_Å": 2.2, "r²SCAN": -2.217, "LDA": -3.111, "PBE0": -2.198, "ωB97M-V": -2.047, "Hartree–Fock": -0.604, "MP2": -2.21, "CCSD(T)": -2.001, "ZBL": 3.522, "Kr–C": 1.743, "Molière": 1.868}], "closest_approach": {"about": "The turning point of a head-on collision with that energy in the centre-of-mass frame, by interpolating each method's energies.", "values": [{"energy_eV": 1, "distance_Å": {"r²SCAN": 1.836, "LDA": 1.787, "PBE0": 1.835, "ωB97M-V": 1.845, "Hartree–Fock": 1.935, "MP2": 1.828, "CCSD(T)": 1.847, "ZBL": 2.701, "Kr–C": 2.358, "Molière": 2.366}, "formulas'_errors_in_%_of_r²SCAN's_distance": {"ZBL": 47.1, "Kr–C": 28.4, "Molière": 28.8}, "of_the_methods_but_Hartree–Fock": {"spread_in_%_of_r²SCAN's_distance": 3.3, "against_ZBL": "all stop the atoms closer together"}}, {"energy_eV": 3, "distance_Å": {"r²SCAN": 1.754, "LDA": 1.716, "PBE0": 1.752, "ωB97M-V": 1.76, "Hartree–Fock": 1.822, "MP2": 1.746, "CCSD(T)": 1.761, "ZBL": 2.261, "Kr–C": 2.047, "Molière": 2.075}, "formulas'_errors_in_%_of_r²SCAN's_distance": {"ZBL": 29.0, "Kr–C": 16.8, "Molière": 18.3}, "of_the_methods_but_Hartree–Fock": {"spread_in_%_of_r²SCAN's_distance": 2.5, "against_ZBL": "all stop the atoms closer together"}}, {"energy_eV": 10, "distance_Å": {"r²SCAN": 1.592, "LDA": 1.57, "PBE0": 1.591, "ωB97M-V": 1.596, "Hartree–Fock": 1.627, "MP2": 1.587, "CCSD(T)": 1.596, "ZBL": 1.824, "Kr–C": 1.715, "Molière": 1.762}, "formulas'_errors_in_%_of_r²SCAN's_distance": {"ZBL": 14.6, "Kr–C": 7.7, "Molière": 10.7}, "of_the_methods_but_Hartree–Fock": {"spread_in_%_of_r²SCAN's_distance": 1.7, "against_ZBL": "all stop the atoms closer together"}}, {"energy_eV": 30, "distance_Å": {"r²SCAN": 1.381, "LDA": 1.368, "PBE0": 1.38, "ωB97M-V": 1.383, "Hartree–Fock": 1.399, "MP2": 1.378, "CCSD(T)": 1.382, "ZBL": 1.472, "Kr–C": 1.421, "Molière": 1.483}, "formulas'_errors_in_%_of_r²SCAN's_distance": {"ZBL": 6.6, "Kr–C": 2.9, "Molière": 7.4}, "of_the_methods_but_Hartree–Fock": {"spread_in_%_of_r²SCAN's_distance": 1.1, "against_ZBL": "all stop the atoms closer together"}}, {"energy_eV": 100, "distance_Å": {"r²SCAN": 1.105, "LDA": 1.098, "PBE0": 1.105, "ωB97M-V": 1.106, "Hartree–Fock": 1.113, "MP2": 1.103, "CCSD(T)": 1.105, "ZBL": 1.136, "Kr–C": 1.115, "Molière": 1.188}, "formulas'_errors_in_%_of_r²SCAN's_distance": {"ZBL": 2.9, "Kr–C": 1.0, "Molière": 7.6}, "of_the_methods_but_Hartree–Fock": {"spread_in_%_of_r²SCAN's_distance": 0.7, "against_ZBL": "all stop the atoms closer together"}}, {"energy_eV": 300, "distance_Å": {"r²SCAN": 0.844, "LDA": 0.842, "PBE0": 0.844, "ωB97M-V": 0.845, "Hartree–Fock": 0.847, "MP2": 0.844, "CCSD(T)": 0.844, "ZBL": 0.87, "Kr–C": 0.859, "Molière": 0.931}, "formulas'_errors_in_%_of_r²SCAN's_distance": {"ZBL": 3.0, "Kr–C": 1.8, "Molière": 10.3}, "of_the_methods_but_Hartree–Fock": {"spread_in_%_of_r²SCAN's_distance": 0.4, "against_ZBL": "all stop the atoms closer together"}}, {"energy_eV": 1000, "distance_Å": {"r²SCAN": 0.616, "LDA": 0.615, "PBE0": 0.616, "ωB97M-V": 0.616, "Hartree–Fock": 0.617, "MP2": 0.615, "CCSD(T)": 0.615, "ZBL": 0.62, "Kr–C": 0.615, "Molière": 0.669}, "formulas'_errors_in_%_of_r²SCAN's_distance": {"ZBL": 0.7, "Kr–C": -0.2, "Molière": 8.6}, "of_the_methods_but_Hartree–Fock": {"spread_in_%_of_r²SCAN's_distance": 0.2, "against_ZBL": "all stop the atoms closer together"}}, {"energy_eV": 3000, "distance_Å": {"r²SCAN": 0.431, "LDA": 0.4303, "PBE0": 0.4309, "ωB97M-V": 0.431, "Hartree–Fock": 0.4314, "ZBL": 0.4334, "Kr–C": 0.4309, "Molière": 0.4573}, "formulas'_errors_in_%_of_r²SCAN's_distance": {"ZBL": 0.6, "Kr–C": 0.0, "Molière": 6.1}, "of_the_methods_but_Hartree–Fock": {"spread_in_%_of_r²SCAN's_distance": 0.2, "against_ZBL": "all stop the atoms closer together"}}]}, "momentum_transfer_cross_section": {"about": "The classical scattering integral of 1 − cos θ over the impact area, at that energy in the centre-of-mass frame, by our own quadrature. A calculated curve counts only where it's positive, so the pair's attraction is left out. The nuclear stopping is the energy that the moving atom loses to one at rest, integrated over the impact area, and so is that area times half its loss in a head-on collision. It's for the elements' mean masses, and leaves out electronic stopping.", "values": [{"energy_eV": 100, "area_Å²": {"r²SCAN": 4.48, "LDA": 4.43, "PBE0": 4.48, "ωB97M-V": 4.5, "Hartree–Fock": 4.56, "MP2": 4.47, "CCSD(T)": 4.49, "ZBL": 4.74, "Kr–C": 4.54, "Molière": 5.08}, "formulas'_errors_in_%_of_r²SCAN's_area": {"ZBL": 5.8, "Kr–C": 1.3, "Molière": 13.3}, "nuclear_stopping": {"Br on Br": {"energy_in_the_laboratory_eV": 200, "eV_Å²": {"r²SCAN": 448.0, "ZBL": 474.0}}}}, {"energy_eV": 300, "area_Å²": {"r²SCAN": 2.73, "LDA": 2.71, "PBE0": 2.73, "ωB97M-V": 2.74, "Hartree–Fock": 2.75, "MP2": 2.73, "CCSD(T)": 2.73, "ZBL": 2.85, "Kr–C": 2.78, "Molière": 3.23}, "formulas'_errors_in_%_of_r²SCAN's_area": {"ZBL": 4.5, "Kr–C": 1.9, "Molière": 18.2}, "nuclear_stopping": {"Br on Br": {"energy_in_the_laboratory_eV": 600, "eV_Å²": {"r²SCAN": 819.0, "ZBL": 856.0}}}}, {"energy_eV": 1000, "area_Å²": {"r²SCAN": 1.45, "LDA": 1.45, "PBE0": 1.45, "ωB97M-V": 1.46, "Hartree–Fock": 1.46, "MP2": 1.45, "CCSD(T)": 1.45, "ZBL": 1.51, "Kr–C": 1.48, "Molière": 1.76}, "formulas'_errors_in_%_of_r²SCAN's_area": {"ZBL": 3.8, "Kr–C": 1.9, "Molière": 20.9}, "nuclear_stopping": {"Br on Br": {"energy_in_the_laboratory_eV": 2000, "eV_Å²": {"r²SCAN": 1450.0, "ZBL": 1510.0}}}}, {"energy_eV": 3000, "area_Å²": {"r²SCAN": 0.763, "LDA": 0.761, "PBE0": 0.763, "ωB97M-V": 0.763, "Hartree–Fock": 0.764, "ZBL": 0.77, "Kr–C": 0.76, "Molière": 0.882}, "formulas'_errors_in_%_of_r²SCAN's_area": {"ZBL": 0.9, "Kr–C": -0.4, "Molière": 15.6}, "nuclear_stopping": {"Br on Br": {"energy_in_the_laboratory_eV": 6000, "eV_Å²": {"r²SCAN": 2290.0, "ZBL": 2310.0}}}}]}, "convergence_with_the_basis": [{"distance_Å": 0.45, "r²SCAN_eV": {"double_zeta": 2670.9, "triple_zeta": 2646.0, "quadruple_zeta": 2643.9}, "triple_over_quadruple_in_%": 0.1}, {"distance_Å": 0.8, "r²SCAN_eV": {"double_zeta": 371.9, "triple_zeta": 368.9, "quadruple_zeta": 368.1}, "triple_over_quadruple_in_%": 0.2}, {"distance_Å": 1.4, "r²SCAN_eV": {"double_zeta": 27.6, "triple_zeta": 27.38, "quadruple_zeta": 27.34}, "triple_over_quadruple_in_%": 0.2}, {"distance_Å": 1.8, "r²SCAN_eV": {"double_zeta": 1.832, "triple_zeta": 1.796, "quadruple_zeta": 1.775}, "triple_over_quadruple_in_%": 1.2}], "against_VASP": {"about": "How close VASP's PAW files can come. These are other runs than those above: r²SCAN without spin and with Fermi smearing of 0.3 eV, for the pair and its atoms, so that both codes treat spin and occupations alike. The values are free energies. VASP had its PBE-made files, a cubic box of 11 Å and the stated cutoff. Its error is against PySCF with all electrons, and includes those of its frozen cores, its overlapping spheres, its cutoff and its box, and that of PySCF's basis. The box's reached 3.5% in tests with Cs, at 3 eV. VASP's error is given as a percentage only where the all-electron repulsion is over 3 eV. A null is a run that didn't converge or finish, as VASP's may not where its spheres overlap far.", "values": [{"distance_Å": 1.0, "all_electrons_eV": 154.4, "VASP_eV": {"Br at 400 eV": 171.3, "Br_GW at 900 eV": 169.3}, "error_in_%": {"Br at 400 eV": 10.9, "Br_GW at 900 eV": 9.6}}, {"distance_Å": 1.1, "all_electrons_eV": 102.5, "VASP_eV": {"Br at 400 eV": 115.9, "Br_GW at 900 eV": 115.0}, "error_in_%": {"Br at 400 eV": 13.0, "Br_GW at 900 eV": 12.2}}, {"distance_Å": 1.2, "all_electrons_eV": 67.64, "VASP_eV": {"Br at 400 eV": 75.66, "Br_GW at 900 eV": 75.26}, "error_in_%": {"Br at 400 eV": 11.9, "Br_GW at 900 eV": 11.3}}, {"distance_Å": 1.3, "all_electrons_eV": 43.98, "VASP_eV": {"Br at 400 eV": 47.96, "Br_GW at 900 eV": 47.77}, "error_in_%": {"Br at 400 eV": 9.1, "Br_GW at 900 eV": 8.6}}, {"distance_Å": 1.4, "all_electrons_eV": 27.98, "VASP_eV": {"Br at 400 eV": 29.65, "Br_GW at 900 eV": 29.55}, "error_in_%": {"Br at 400 eV": 6.0, "Br_GW at 900 eV": 5.6}}, {"distance_Å": 1.5, "all_electrons_eV": 17.25, "VASP_eV": {"Br at 400 eV": 17.84, "Br_GW at 900 eV": 17.79}, "error_in_%": {"Br at 400 eV": 3.5, "Br_GW at 900 eV": 3.1}}, {"distance_Å": 1.6, "all_electrons_eV": 10.11, "VASP_eV": {"Br at 400 eV": 10.31, "Br_GW at 900 eV": 10.27}, "error_in_%": {"Br at 400 eV": 1.9, "Br_GW at 900 eV": 1.5}}, {"distance_Å": 1.8, "all_electrons_eV": 2.392, "VASP_eV": {"Br at 400 eV": 2.406, "Br_GW at 900 eV": 2.378}}, {"distance_Å": 2.0, "all_electrons_eV": -0.679, "VASP_eV": {"Br at 400 eV": -0.698, "Br_GW at 900 eV": -0.716}}, {"distance_Å": 2.2, "all_electrons_eV": -1.632, "VASP_eV": {"Br at 400 eV": -1.648, "Br_GW at 900 eV": -1.659}}]}, "run_times": ["a free atom's levels in PySCF, in r²SCAN and then Hartree–Fock, to choose its frozen core (1 atoms): 5 s on 16 vCPUs (AMD EPYC).", "all-electron runs of a free atom in PySCF: a search of its configurations in r²SCAN, and then LDA, PBE0, ωB97M-V, Hartree–Fock, MP2 and CCSD(T) (1 atoms): 13 s on 16 vCPUs (AMD EPYC).", "all-electron runs of the pair at each distance in PySCF: a search of its configurations in r²SCAN, and then LDA, PBE0, ωB97M-V, Hartree–Fock, MP2 and CCSD(T) (2 atoms): 1,512 s on 32 vCPUs (AMD EPYC).", "a search of the pair's configurations, in all-electron Hartree–Fock in PySCF (2 atoms): 522 s on 16 vCPUs (AMD EPYC).", "all-electron r²SCAN single points without spin in PySCF, of the pair and its atoms (2 atoms): 108 s on 16 vCPUs (Intel Xeon)."]}